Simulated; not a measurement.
{"formula": "CCl2F2", "space_group": "Fdd2", "property": "spin–orbit splittings at the band edges", "method": {"name": "r²SCAN with spin–orbit coupling", "program": "dft", "known_error": "In our tests on 11 semiconductors with no atom heavier than tellurium, r²SCAN's split-off energies were typically 5% under the measured ones (in Carrier and Wei, arXiv:cond-mat/0403409), while its gaps are usually too narrow, and its spin splittings have had only one test against measurement (Sakano et al., arXiv:1205.3005)."}, "notes": ["The bands, and so the gap, were made self-consistent with spin–orbit coupling, with no atom moved.", "Coordinates of k are in the reciprocal axes of the conventional cell.", "The remaining notes are on the crystal's structure and ground state.", "In a crystal of molecules, the gap in r²SCAN+rVV10 was typically 35 to 45% narrower than by G₀W₀ in our tests."], "values": {"r²SCAN_gap_without_the_coupling_eV": 6.0, "r²SCAN_gap_with_the_coupling_eV": 6.0, "valence_top_at": "near k = (0.94, 0.98, 0.19)", "conduction_bottom_at": "near k = (1, 1, 0.29)", "valence_spin_splitting_meV": 5, "conduction_spin_splitting_meV": 0}, "structure": {"cell": {"a": 10.112, "b": 14.716, "c": 5.047}, "sites": [["C", "8a", 0, 0, 0], ["Cl", "16b", 0.1151, 0.215, 0.4459], ["F", "16b", 0.0379, 0.0684, 0.8438]], "relaxed_in": "r²SCAN+rVV10", "starting_structure": "a calculated one from the Materials Project"}, "ground_state": {"method": "r²SCAN+rVV10", "program": "dft", "energy_above_hull_meV_per_atom": 29, "magnetic_order": "none"}, "notes_on_the_results": {"notes": ["Without the coupling, neither edge is a threefold level that lies clear of the other bands, so no split-off energy is given.", "Spins at the valence edge: the band's two branches lie 5.2 meV apart. The edge is a valley away from the k-points at which time reversal makes them meet, so it has no linear coefficient.", "Spins at the conduction edge: the band's two branches lie within 1 meV of each other. The edge is a valley away from the k-points at which time reversal makes them meet, so it has no linear coefficient."]}, "run_times": {"this_property": ["r²SCAN single point, 2 runs (10 atoms): 8 s (75 k-points) and 12 s (240 k-points) on 4 vCPUs (Intel Xeon).", "r²SCAN single point with band energies, 2 runs (10 atoms, 75 k-points): 6 s (bands at 19 k-points) and 8 s (bands at 58 k-points) on 4 vCPUs.", "r²SCAN+SOC single point with band energies (10 atoms, 75 k-points, with a search for the band edges over many further k-points): 15 s on 16 vCPUs (AMD EPYC).", "Together these used 6.3 vCPU-minutes."]}}